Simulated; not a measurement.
{"formula": "C10H18O10Sr", "space_group": "P-1", "property": "relaxed structure and formation energy", "method": {"name": "r²SCAN+rVV10", "program": "dft", "known_error": "On molecular and organic crystals with hydrogen in our tests, none with a Hubbard U, it put 14 formation energies 0.1 eV per atom below their measured enthalpies, and made volumes 5% too small, on average. Its competing phases and elements may have used any of our builds. Put on one zero, their energies agreed within 0.13 meV per atom in nine of ten, but about one magnetic run in fifty ended in another state."}, "notes": ["The hull is built from a list of measured and predicted phases of these elements, in the same method. Most of those were relaxed by a learned potential and then loosely by DFT, which in a few left the potential's cell as it was.", "The formation energy leaves out zero-point energy, which matters with so much hydrogen.", "An organic compound can lie far above the hull and still keep, since its bonds change only over high barriers.", "The groups are judged by their atoms' distances, and leave out bonds to metals.", "A label such as H1 counts that element's sites, in the structure's order.", "Our list of phases has no other structure of this formula, so none was compared.", "The gap in r²SCAN+rVV10 is typically 20 to 30% too narrow, by our tests."], "caution": "Some of these results are doubtful; see the notes after them.", "values": {"formation_energy_eV_per_atom": -0.843, "energy_above_hull_meV_per_atom": 88, "cohesive_energy_eV_per_atom": 4.68, "band_gap_eV": 5.07, "gap_is_direct": false, "least_direct_gap_eV": 5.14, "density_g_per_cm3": 1.84, "volume_Å3_per_atom": 8.94, "magnetic_order": "none", "covalent_groups_of_non_metals_per_formula_unit": {"H2O": 2, "C5H7O4": 2}, "dimensions_of_bonding": 2, "is_polar": false, "nearest_neighbours_Å": {"H–O": 0.97, "H–C": 1.09, "C–O": 1.22, "Sr–O": 2.46}, "neighbours": {"Sr": "9 O at 2.46 to 2.89 Å", "H1, H7 and H10": "1 O at 0.97 to 0.98 Å, facing 1 O at 1.77 to 1.83 Å (O–H···O 164 to 172°)", "H2, H3, H4, H5, H6, H8, H11, H13, H14, H15, H16 and H17": "1 C at 1.09 to 1.10 Å", "H9, H12 and H18": "1 O at 0.99 to 1.02 Å, facing 1 O at 1.55 to 1.71 Å (O–H···O 160 to 174°)", "C1, C3, C4, C6, C9 and C10": "2 H at 1.09 to 1.10 Å (106 to 107° apart) and 2 C at 1.50 to 1.52 Å (C–C–C 112 to 115°)", "C2, C5, C7 and C8": "2 O at 1.22 to 1.33 Å (122 to 123° apart) and 1 C at 1.50 to 1.52 Å", "O1 and O5": "1 C at 1.22 to 1.28 Å and 1 Sr at 2.64 to 2.89 Å", "O2": "1 C at 1.27 Å and 2 Sr at 2.49 and 2.67 Å", "O3 and O8": "2 H at 0.97 to 0.99 Å (106 to 111° apart) and 1 Sr at 2.58 to 2.69 Å", "O4": "1 C at 1.23 Å", "O6": "1 C at 1.25 Å and 1 Sr at 2.56 Å", "O7 and O9": "1 H at 1.01 to 1.02 Å and 1 C at 1.32 to 1.33 Å", "O10": "1 C at 1.26 Å and 2 Sr at 2.46 and 2.86 Å"}, "shortest_distances_of_other_pairs_Å": {"Sr–C": 3.09}, "lowest_mixture_of_other_formulas": [{"formula": "Sr(OH)2·8H2O", "space_group": "P4/ncc", "share_of_atoms": 0.744, "formation_energy_eV_per_atom": -1.251, "structure_is_from": "the Materials Project"}, {"formula": "C", "share_of_atoms": 0.256}], "energy_above_that_mixture_meV_per_atom": 88}, "structure": {"cell": {"a": 6.958, "b": 10.051, "c": 11.041, "alpha": 111.58, "beta": 98.74, "gamma": 96.46}, "sites": [["Sr", "2i", 0.231, 0.0242, 0.4008], ["H", "2i", -0.0149, 0.0775, 0.8971], ["H", "2i", 0.0576, 0.5314, 0.4065], ["H", "2i", 0.0777, 0.5124, 0.8424], ["H", "2i", 0.1085, 0.4982, 0.0682], ["H", "2i", 0.1634, 0.3452, 0.1986], ["H", "2i", 0.1237, 0.869, 0.7763], ["H", "2i", 0.186, 0.0375, 0.1052], ["H", "2i", 0.1712, 0.7068, 0.6653], ["H", "2i", 0.2384, 0.2923, 0.8918], ["H", "2i", 0.2389, 0.2395, 0.695], ["H", "2i", 0.303, 0.6221, 0.4495], ["H", "2i", 0.3263, 0.3815, 0.6109], ["H", "2i", 0.3632, 0.4855, 0.2321], ["H", "2i", 0.3201, 0.8024, 0.9735], ["H", "2i", 0.3617, 0.6454, 0.8497], ["H", "2i", 0.4629, 0.2001, 0.2494], ["H", "2i", 0.4878, 0.9566, 0.8697], ["H", "2i", 0.471, 0.2478, 0.6904], ["C", "2i", 0.0784, 0.53, 0.1684], ["C", "2i", 0.1119, 0.6944, 0.2285], ["C", "2i", 0.2075, 0.5162, 0.3912], ["C", "2i", 0.2112, 0.4632, 0.2438], ["C", "2i", 0.2612, 0.4092, 0.4502], ["C", "2i", 0.234, 0.8227, 0.7206], ["C", "2i", 0.2473, 0.8875, 0.6167], ["C", "2i", 0.3821, 0.2224, 0.0103], ["C", "2i", 0.4194, 0.7619, 0.9051], ["C", "2i", 0.4306, 0.8409, 0.8115], ["O", "2i", 0.0364, 0.2417, 0.7754], ["O", "2i", 0.0876, 0.8995, 0.5527], ["O", "2i", 0.1473, -0.0245, 0.1507], ["O", "2i", 0.2372, 0.133, -0.0018], ["O", "2i", 0.2577, 0.2811, 0.3839], ["O", "2i", 0.2844, 0.7642, 0.2805], ["O", "2i", 0.3071, 0.4654, 0.5822], ["O", "2i", 0.3379, 0.2441, 0.6418], ["O", "2i", 0.3745, 0.3127, 0.9488], ["O", "2i", 0.4125, 0.925, 0.5943]], "relaxed_in": "r²SCAN+rVV10", "before_relaxation": {"source": "a measured one from the Crystallography Open Database", "space_group": "P-1", "cell": {"a": 7.019, "b": 10.225, "c": 11.6, "alpha": 104.25, "beta": 101.92, "gamma": 96.6}, "sites": [["Sr", "2i", 0.2224, 0.033, 0.4042], ["H", "2i", 0.003, 0.048, 0.876], ["H", "2i", 0.0526, 0.5237, 0.3822], ["H", "2i", 0.0734, 0.4607, 0.8354], ["H", "2i", 0.0933, 0.5681, 0.0985], ["H", "2i", 0.1393, 0.3965, 0.2001], ["H", "2i", 0.1453, 0.8171, 0.7384], ["H", "2i", 0.146, 0.072, 0.127], ["H", "2i", 0.2338, 0.7027, 0.6606], ["H", "2i", 0.255, 0.264, 0.865], ["H", "2i", 0.26, 0.212, 0.672], ["H", "2i", 0.2719, 0.6002, 0.4211], ["H", "2i", 0.317, 0.368, 0.581], ["H", "2i", 0.3232, 0.5139, 0.2375], ["H", "2i", 0.3317, 0.775, 0.9371], ["H", "2i", 0.4011, 0.6548, 0.8523], ["H", "2i", 0.4478, 0.1837, 0.2319], ["H", "2i", 0.4629, 0.9299, 0.8464], ["H", "2i", 0.471, 0.225, 0.665], ["C", "2i", 0.0652, 0.5771, 0.1782], ["C", "2i", 0.0984, 0.7272, 0.2449], ["C", "2i", 0.1856, 0.5143, 0.3741], ["C", "2i", 0.1875, 0.4926, 0.2428], ["C", "2i", 0.2484, 0.4037, 0.4297], ["C", "2i", 0.2562, 0.7998, 0.7023], ["C", "2i", 0.2585, 0.879, 0.6083], ["C", "2i", 0.373, 0.2234, 0.01], ["C", "2i", 0.435, 0.7516, 0.8957], ["C", "2i", 0.4409, 0.8331, 0.8037], ["O", "2i", 0.0502, 0.2136, 0.7527], ["O", "2i", 0.0962, 0.9016, 0.5537], ["O", "2i", 0.098, 0.0216, 0.1761], ["O", "2i", 0.2247, 0.1544, 0.011], ["O", "2i", 0.253, 0.2894, 0.3724], ["O", "2i", 0.2697, 0.7894, 0.2956], ["O", "2i", 0.2908, 0.4437, 0.5509], ["O", "2i", 0.3432, 0.224, 0.6226], ["O", "2i", 0.3791, 0.2881, 0.9262], ["O", "2i", 0.4185, 0.9184, 0.5848]]}}, "measured": ["Measured at 298 K: a = 7.019 Å, b = 10.225 Å, c = 11.600 Å, α = 104.25°, β = 101.92° and γ = 96.60° (Aliouane et al., Acta Crystallographica E, 2006; COD 2210346). The relaxed volume is 10.2% smaller. In the measured cell, the relaxed fractional coordinates put the farthest atom 0.74 Å from its measured place."], "notes_on_the_results": {"notes": ["DFT reaches this structure both by itself and after a learned potential has taken the relaxation's first steps. No distortion of lower symmetry was looked for, except any that an order of spins or orbitals brings, so the crystal may be unstable against one.", "The crystal's relaxation moved far from the starting structure.", "Its volume ends 10% smaller than in the measured structure from which it began. The calculation leaves out thermal and zero-point expansion.", "Through its 9 O, Sr shares edges with 2 Sr. That count leaves out C.", "The strongest bonds, judged by their lengths, form layers, and the shortest contact between those is H–O at 1.64 Å. Between atoms other than H it is O–O at 2.64 Å.", "The formation energy is relative to fcc Sr (ferromagnetic in r²SCAN+rVV10, unlike the real metal; the moments lower that metal by about 8 meV per Sr atom), H₂ molecules, graphite and O₂ molecules.", "No moments survive from a start with parallel spins.", "The band gap is indirect, from the zone-boundary point k = (0, 0, 0.5) to the zone-boundary point k = (0.5, 0, −0.5). The least direct gap lies at the zone-boundary point k = (0, 0.5, −0.5). Here k is in the reciprocal axes of the conventional cell."]}, "run_times": {"relaxation_and_ground_state": ["The learned potential PET-MAD, first guess at the structure, which DFT may not use (78 atoms): 43 s on 4 vCPUs (AMD EPYC).", "r²SCAN+rVV10 single point, 2 runs (78 atoms, 16 k-points, spin-polarised): 19 to 22 s each on 16 vCPUs (AMD EPYC).", "r²SCAN+rVV10 relaxation, 5 runs (78 atoms): from 17 s (18 k-points, 2 steps) to 59 s (16 k-points, 17 steps) on 16 vCPUs (AMD EPYC), summing to 2.9 min.", "r²SCAN+rVV10 single point with band energies, 2 runs (78 atoms, 18 k-points): 24 s (bands at 37 k-points) and 36 s (bands at 77 k-points) on 16 vCPUs (AMD EPYC).", "Together these used 76 vCPU-minutes."]}}